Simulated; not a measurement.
{"formula": "BiP3O9", "space_group": "C222_1", "property": "elastic stiffness", "method": {"name": "r²SCAN, from the stresses under small strains with the atoms relaxed, at 0 K", "program": "dft", "known_error": "In our tests of r²SCAN on semiconductors and insulators without moments, the bulk modulus was typically 6% from the measured one (167 crystals), and the shear modulus 4%, mostly too high (57)."}, "notes": ["The values leave out spin–orbit coupling.", "The remaining notes are on the crystal's structure and ground state.", "With spin–orbit coupling a gap in r²SCAN is usually too narrow, so it needn't be nearer the real one than the gap without."], "caution": "Some of these results are doubtful; see the notes after them.", "structure": {"cell": {"a": 8.614, "b": 11.151, "c": 7.241}, "sites": [["Bi", "4a", 0.1401, 0, 0], ["P", "4a", 0.7451, 0, 0], ["P", "8c", 0.0101, 0.3246, 0.4542], ["O", "4b", 0, 0.378, 0.25], ["O", "8c", 0.0181, 0.1942, 0.041], ["O", "8c", 0.1336, 0.3914, 0.9511], ["O", "8c", 0.1562, 0.3713, 0.5387], ["O", "8c", 0.1616, 0.0238, 0.6711]], "relaxed_in": "r²SCAN", "starting_structure": "a calculated one from the Alexandria database"}, "values": {"bulk_modulus_GPa": null, "shear_modulus_GPa": null, "young_modulus_GPa": null, "poisson_ratio": null, "elastically_stable": null, "elastic_constants_GPa": null, "density_g_per_cm3": 4.26}, "ground_state": {"method": "r²SCAN", "program": "dft", "energy_above_hull_meV_per_atom": 6, "magnetic_order": "none"}, "notes_on_the_results": {"notes": ["Two cells with opposite strains lie on average 0.06 meV per atom lower than they would if their stress were linear in the strain, so the stresses give no reliable elastic constants. That happens where the structure is a shallow saddle at 0 K, so that a small strain of either sign tips its atoms off their places.", "A linear fit to the stresses all the same gives, in GPa, C₁₁ = 116, C₁₂ = 56.0, C₁₃ = 34.0, C₂₂ = 132, C₂₃ = 21.4, C₃₃ = 137, C₄₄ = 12.7, C₅₅ = 1.3, C₆₆ = 22.6 (atoms relaxed under strains of about 1%, x along a and y in the plane of a and b). Hill's mean of those gives a bulk modulus of 67.4 GPa and a shear modulus of 15.5 GPa. These numbers may be far off, and don't count as results.", "The remaining notes are on the crystal's structure and ground state.", "The crystal lies 6 meV per atom above another structure of this formula, a measured one (COD 2106720) in space group P2_1/c.", "Without spin–orbit coupling, a wide gap in r²SCAN of an oxide of Bi is typically within about 10% of the measured edge of absorption."]}, "run_times": {"this_property": ["r²SCAN relaxation in a fixed cell for the elastic constants, 7 runs (26 atoms, 60 k-points): from 14 s (1 step) to 84 s (9 steps) on 16 vCPUs (Intel Xeon), summing to 7.1 min."]}}